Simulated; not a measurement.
{"formula": "SrCoAl4", "space_group": "Pmma", "property": "electric field gradients and quadrupole couplings", "method": {"name": "r²SCAN", "program": "dft", "known_error": "In our tests on 74 crystals, 83 quadrupole couplings of various elements lay typically 10% from the measured ones, and within 25% four times in five, though small ones can be far off."}, "notes": ["The gradients are for atoms at rest. Vzz is the tensor's principal value of largest size. A coupling is the size of eQVzz/h, for the isotope's tabulated quadrupole moment Q (Stone, IAEA, INDC(NDS)-0833, 2021). A site's number counts its element's sites in the structure's order.", "The remaining notes are on the crystal's structure and ground state.", "r²SCAN puts the magnetic metals Cr, Fe and Co too low in energy beside many of their compounds, so one that has been made can seem unstable, most of all where that element is among its competing phases."], "caution": "Some of these results are doubtful; see the notes after them.", "structure": {"cell": {"a": 7.782, "b": 3.972, "c": 7.32}, "sites": [["Sr", "2e", 0.25, 0, 0.4014], ["Co", "2e", 0.25, 0, 0.8343], ["Al", "2a", 0, 0, 0], ["Al", "2f", 0.25, 0.5, 0.0507], ["Al", "4j", 0.0746, 0.5, 0.7332]], "relaxed_in": "r²SCAN", "starting_structure": "a calculated one, made by putting other elements into a structure from the Materials Project or the Crystallography Open Database and relaxing it with the learned potential PET-OMat"}, "values": {"sites": {"Sr": {"Vzz_1e21_V_per_m2": -3.81, "asymmetry": 0.91, "isotope": "87Sr", "quadrupole_coupling_size_MHz": 28.1, "highest_NQR_line_MHz": 4.35}, "Co": {"Vzz_1e21_V_per_m2": 1.18, "asymmetry": 0.76, "isotope": "59Co", "quadrupole_coupling_size_MHz": 12.0, "highest_NQR_line_MHz": 2.41}, "Al1": {"Vzz_1e21_V_per_m2": -5.3, "asymmetry": 0.27, "Vzz_axis": "towards a neighbouring Co", "isotope": "27Al", "quadrupole_coupling_size_MHz": 18.8, "highest_NQR_line_MHz": 5.56}, "Al2": {"Vzz_1e21_V_per_m2": 1.31, "asymmetry": 0.25, "Vzz_axis": "along a", "isotope": "27Al", "quadrupole_coupling_size_MHz": 4.65, "highest_NQR_line_MHz": 1.38}, "Al3": {"Vzz_1e21_V_per_m2": 1.97, "asymmetry": 0.67, "Vzz_axis": "at 81° to its shortest bond (to Co)", "isotope": "27Al", "quadrupole_coupling_size_MHz": 6.99, "highest_NQR_line_MHz": 1.95}}}, "ground_state": {"method": "r²SCAN", "program": "dft", "energy_above_hull_meV_per_atom": 26, "magnetic_order": "none"}, "notes_on_the_results": {"notes": ["By Löwdin's projections, Al1's p orbital along the axis of Vzz holds 0.86 electrons, and the two across it 0.65 each on average; Al2's p orbital along the axis of Vzz holds 0.69 electrons, and the two across it 0.77 each on average; Al3's p orbital along the axis of Vzz holds 0.68 electrons, and the two across it 0.76 each on average. These counts move charge from anions to cations, so they compare only between sites with like neighbours, and to about 0.03 electron. In our tests such counts followed large changes of a gradient, but not always those of about 10%.", "At Sr and Co, a coarser mesh of k-points may change the gradient by up to a quarter, or by 0.04 × 10²¹ V/m² where it is small.", "Where the asymmetry is near 1, Vzz's sign and axis say little."]}, "run_times": {"this_property": ["r²SCAN single point with electric field gradients, 2 runs (12 atoms): 8 s (400 k-points) and 13 s (768 k-points) on 16 vCPUs (AMD EPYC).", "r²SCAN single point (12 atoms, 400 k-points): 10 s on 16 vCPUs (AMD EPYC).", "Together these used 8.3 vCPU-minutes."]}}